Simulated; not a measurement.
{"formula": "C13H13F3N2O2", "space_group": "P-1", "property": "refractive index and optical absorption", "method": {"name": "r²SCAN+rVV10 by independent particles, moved to HSE06's gap, without excitons, local fields, phonons or spin–orbit coupling", "program": "dft", "known_error": "In our tests on three crystals of molecules or rare-gas atoms the refractive index was 6 to 9% too high, partly because their relaxed cells are denser than the measured ones."}, "notes": ["Local fields, which are strong in a molecule or a molecular ion, would lower the index most along its bonds, and can halve the birefringence, though they hardly changed a carbonate's.", "The onsets rest on HSE06's gap, which is too narrow in such crystals, and leave out excitons, which lower a real edge and so take back much of that error, or reverse it. In our two tests, that gap lay 0.3 and 0.4 eV above the measured edge of absorption.", "Coordinates of k are in the reciprocal axes of the conventional cell.", "The remaining notes are on the crystal's structure and ground state.", "In a crystal of molecules, the gap in r²SCAN+rVV10 was typically 35 to 45% narrower than by G₀W₀ in our tests."], "caution": "The crystal's structure or ground state is in some doubt; see the notes after the results.", "values": {"refractive_index_at_long_wavelengths": 1.73, "electronic_permittivity": 3.0, "refractive_index_at_589_nm": 1.78, "refractive_index_at_589_nm_by_polarisation": {"at 20° from a": 1.5, "at 22° from b": 1.88, "at 28° from c": 1.93}, "birefringence_at_long_wavelengths": 0.368, "birefringence_at_589_nm": 0.429, "abbe_number": 18, "onset_of_direct_absorption_at_1_per_μm_eV": 4.12, "onset_above_band_gap_eV": 0.02, "onset_of_direct_absorption_at_10_per_μm_eV": 4.12, "direct_absorption_at_589_nm_per_μm": 0, "efficiency_of_an_ideal_solar_cell_0.5_μm_thick_by_direct_absorption_percent": 0.0}, "structure": {"cell": {"a": 7.206, "b": 7.877, "c": 10.763, "alpha": 93.95, "beta": 85.55, "gamma": 93.99}, "sites": [["C", "2i", -0.0054, 0.1997, 0.3229], ["C", "2i", 0.0571, 0.7245, 0.5481], ["C", "2i", 0.1155, 0.2966, 0.1281], ["C", "2i", 0.1679, 0.699, 0.223], ["C", "2i", 0.1978, 0.4378, 0.06], ["C", "2i", 0.2166, 0.6099, 0.1007], ["C", "2i", 0.2694, 0.4237, 0.9321], ["C", "2i", 0.2959, 0.288, 0.8439], ["C", "2i", 0.3258, 0.5911, 0.8981], ["C", "2i", 0.3773, 0.3229, 0.7263], ["C", "2i", 0.4063, 0.6267, 0.7805], ["C", "2i", 0.4022, 0.1766, 0.6322], ["C", "2i", 0.4314, 0.4897, 0.6944], ["H", "2i", 0.017, 0.7067, 0.2385], ["H", "2i", 0.0641, 0.34, 0.4934], ["H", "2i", 0.097, 0.1035, 0.323], ["H", "2i", 0.1262, 0.8594, 0.7224], ["H", "2i", 0.1128, 0.8251, 0.4884], ["H", "2i", 0.1633, 0.6329, 0.5509], ["H", "2i", 0.2334, 0.8278, 0.2262], ["H", "2i", 0.2116, 0.6287, 0.2979], ["H", "2i", 0.2121, 0.9354, 0.0015], ["H", "2i", 0.252, 0.1589, 0.8666], ["H", "2i", 0.4273, 0.9048, 0.94], ["H", "2i", 0.4498, 0.7552, 0.7557], ["H", "2i", 0.5032, 0.4879, 0.3974], ["O", "2i", 0.0756, 0.3374, 0.2503], ["O", "2i", 0.0833, 0.1524, 0.0809], ["N", "2i", 0.2905, 0.699, 1.002], ["N", "2i", 0.3309, 0.875, 1.0104], ["F", "2i", 0.2386, 0.1131, 0.5877], ["F", "2i", 0.5257, 0.9569, 0.3194], ["F", "2i", 0.5154, 0.2176, 0.5319]], "relaxed_in": "r²SCAN+rVV10", "starting_structure": "a measured one from the Crystallography Open Database"}, "ground_state": {"method": "r²SCAN+rVV10", "program": "dft", "energy_above_hull_meV_per_atom": 278, "magnetic_order": "none"}, "notes_on_the_results": {"notes": ["Every transition is moved up by 0.73 eV, which makes the least direct gap 4.12 eV, as in HSE06. The band gap in HSE06 is 4.09 eV, and without phonons nothing is absorbed between the two.", "The transition across r²SCAN+rVV10's least direct gap, at a point near k = (0.2, −0.39, 0.41), is weak: its Kane energy 2|p|²/m is 0.17 eV, as a mean over polarisations. The first transition at that point whose mean Kane energy is 1 eV or more lies 0.57 eV higher. But absorption is strong just above that gap, so the transition across the least direct gap doesn't describe the edge.", "Some polarisation reaches 1 per μm at 4.12 eV, and each has done so by 4.25 eV. But they don't all reach it at once until 4.71 eV.", "Up to 11 eV, the mean ε₂, smoothed by 0.1 eV, has 5 peaks, of which the lowest in energy and the most prominent are 2.8 at 4.2 eV, 4.9 at 4.9 eV, 1.4 at 5.9 eV and 1.2 at 6.8 eV.", "The remaining notes are on the crystal's structure and ground state.", "The crystal's relaxation moved far from the starting structure.", "Its volume ends 6% smaller and its cell's a ends 9% shorter than in the measured structure from which it began. The calculation leaves out thermal and zero-point expansion."]}, "run_times": {"this_property": ["HSE06 single point with band energies (66 atoms, 12 k-points, bands at 8 k-points): 35 s on 32 vCPUs (Intel Xeon).", "r²SCAN+rVV10 single point with independent-particle optics (66 atoms, 32 k-points, 8-point k-mesh for the optics, 260 bands, k·p interpolation between the k-points): 51 s on 16 vCPUs (Intel Xeon).", "r²SCAN+rVV10 single point with independent-particle optics (66 atoms, 32 k-points, 1 k-point for the optics, 91 empty bands): 42 s on 16 vCPUs (Intel Xeon).", "Together these used 43 vCPU-minutes."]}}